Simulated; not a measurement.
{"film": "amorphous In–Ga–Zn oxide (In:Ga:Zn = 10:1:1)", "defect": "one added H", "method": "Plane-wave PAW DFT in VASP 6.6.1, with the potentials In_d, Ga_d_GW, Zn, O and H, at 450 eV, in a periodic amorphous cell of about 72 metal atoms, made self-consistent at the one k-point (¼, ¼, ¼). Each run begins with a rough one in PBEsol, which in a charged cell gives a BRMIX warning, as it starts from neutral atoms. Every run is a single point at a structure that r²SCAN relaxed in our DFT code, in a cell that a learned potential had quenched. A defect's structure is a minimum from a search about one site. It needn't be the lowest there, nor its charge the stable one. The cell has one defect for about 100 O, and a uniform background cancels any charge. Its O are matched to the perfect film's by the least movement, which also names any vacant site, and a distance from the defect is from the nearest of that site and its H. r²SCAN and LAK are meta-GGAs, and HSE06 is a screened hybrid. A shift is a core electron's binding energy, as XPS sees it, less its element's mean in the perfect cell. An initial-state shift has no hole, and is that of the depth of r²SCAN's 1s level, for the metals too. A shift with the hole comes from the cost in total energy of taking an electron from one atom's O 1s, In 3d, Ga 2p or Zn 2p shell and out of the cell, while the valence electrons relax, without spin, and the atoms and the other core electrons are held. That cost less the 1s level's depth is set against its mean over eight O, or two atoms of that metal, drawn at random from the perfect cell, and the difference is added to the initial-state shift. A defect's cell is aligned with the perfect one on the levels of the half of the atoms that lie furthest from the defect. The atoms described are any hydroxyl's O, the nearest metal to any H on metal and, where electrons are trapped, the nearby metal or pair of metals whose spheres gain most s electrons in r²SCAN. Beside an H, those must also match the metals that hold the electrons in our DFT code. If that leaves no O or no metal, the most changed one is added, which is that within 4 Å whose 1s level the defect moves most, up or down. In, Ga and Zn count as bonded to O within 2.65, 2.35 and 2.5 Å, and to H within 2.45, 2.2 and 2.25, and H to O within 1.3.", "film's_making": "The film is modelled by 7 cubic, periodic and stoichiometric cells of 177 atoms, with no surface and no hydrogen of their own. A learned potential cooled each from a melt, at 30 K/ps from 1,900 to 700 K, at no pressure. Most compositions were cooled more slowly, but those like this one then tend to crystallise. 1 more of this film's cells was dropped for beginning to crystallise. r²SCAN relaxed the cells to zero pressure, though a cube keeps a shear stress of about 1 GPa, and aged them: it put a vacancy (neutral, and +2) or a proton at each O, or a hydride beside each metal atom, relaxed, undid that and relaxed again, and kept any form that was over 0.04 eV lower with no O–O or metal–metal bond. A wider search can still find lower ones. A sputtered or ALD film isn't made so, and its structure may differ.", "known_errors": "An initial-state shift can have the wrong sign beside a defect: in our first 450 or so defects, r²SCAN's hole added 0.4 to 1.0 eV at a hydroxyl, and took 0.3 to 1.0 eV from a metal with trapped electrons, 0.2 ± 0.1 from a hydride's metal and 0.1 ± 0.2 from an O beside a vacancy. Beside a charged defect that was alone, with no free carriers, the shifts would be roughly 0.2 eV higher for each positive charge and lower for each negative one, which can be 100% of them, and that isn't added. The few drawn atoms leave the zero of the shifts with a hole unsure by about 0.04 eV, or 8% of a shift of 0.5 eV. In five defects' cells, a cutoff of 600 eV or four k-points moved r²SCAN's shifts by at most 0.01 eV, or 2% of their mean size. Between gases, such shifts were within about 5% of those of PySCF with all electrons, though each metal had only two or three gases. No larger cell was tried, and no second code has repeated a film.", "lab_check": "Against hydroxyls' measured O 1s shifts in eight crystalline hydroxides and oxyhydroxides, r²SCAN's were 14% (0.16 eV) off on average, mostly too small, which passes our bar of 25%. LAK's and HSE06's were 12% off. In amorphous InGaZnO₄, ZnGa₂O₄ and ZnAl₂O₄, seven separations of O 1s from a metal's line, less the same in that metal's own oxide, were 92% (0.23 eV) off in r²SCAN, which misses that bar, though the sources themselves scatter by 0.1 to 0.3 eV. The shifts of metal–metal bonds in GaSe and InSe had the right sign and were 33% too small, but are too few for a test. No shift at a vacancy or a hydride was checked.", "series": "XPS shifts: added H atoms in amorphous In–Ga–Zn oxide (In:Ga:Zn = 10:1:1)", "cell": {"name": "cell 2, site 77", "atoms_with_no_defect": "In60 Ga6 Zn6 O105", "side_Å": 13.31, "film's_density_g/cm³": 6.57}, "charge": "+1", "hydrogen_is": "a hydroxyl", "atoms_within_4_Å_of_the_defect_or_described_below,_by_their_numbers_in_this_cell,_xyz_in_Å": "H 177: 0.00 0.00 0.00; O 77: 0.74 0.56 0.38; O 110: -1.19 -1.00 -0.46; Zn 69: 0.80 -0.50 2.23; In 6: 2.00 0.95 -1.37; Ga 65: -0.40 -2.59 -0.06; In 59: -2.54 0.24 0.80; O 98: 0.20 1.05 -2.61; In 12: 0.15 2.73 0.74; O 74: -1.15 -0.19 2.59; In 51: -1.47 -0.22 -2.45; O 92: 0.49 -2.37 1.54; O 163: -1.72 2.18 1.37; O 145: -2.61 1.17 -1.20; O 107: 1.30 3.03 -1.13; O 157: 3.08 -0.87 -1.54; O 169: 3.15 -0.61 1.62; O 136: 0.91 -3.29 -1.15; O 83: 1.78 2.49 2.06; Ga 64: 3.17 1.27 1.67; O 97: -0.12 -1.37 -3.70; O 113: 3.53 1.80 -0.07", "atoms": [{"line": "O 1s of atom 77", "is": "a hydroxyl's O", "neighbours_(and_how_many_O_each_metal_has)": "Zn at 2.13 Å (5 O), In at 2.20 Å (6 O), In at 2.28 Å (5 O); H at 1.003 Å", "from_the_defect_Å": 1.0, "in_the_perfect_film": "Zn at 1.97 Å (4 O), In at 2.13 Å (6 O), Ga at 2.15 Å (5 O), In at 2.21 Å (5 O)", "moved_from_there_Å": 0.46, "initial-state_shift_in_r²SCAN_eV": 0.97, "of_which_the_change_from_the_perfect_film_eV": 1.11, "shift_with_the_hole_eV": {"r²SCAN": 1.59, "LAK": 1.73, "HSE06": 1.6}}, {"line": "Zn 2p of atom 69", "is": "the most changed metal within 4 Å", "neighbours": "O at 2.01, 2.01, 2.02, 2.13 and 2.43 Å; nearest metal Ga at 3.01 Å", "from_the_defect_Å": 2.42, "in_the_perfect_film": "O at 1.97, 1.99, 2.01 and 2.06 Å; nearest metal Ga at 2.87 Å", "moved_from_there_Å": 0.12, "initial-state_shift_in_r²SCAN_eV": 0.34, "of_which_the_change_from_the_perfect_film_eV": 0.31, "shift_with_the_hole_eV": {"r²SCAN": 0.44, "LAK": 0.48, "HSE06": 0.46}}], "other_atoms_within_4_Å": {"columns": "the atom (and its neighbours), its distance from the defect in Å, its initial-state shift in r²SCAN, and the change in that from the perfect film, in eV", "rows": ["O 110 (In2Ga) 1.62 0.43 0.44", "In 6 (6 O) 2.61 0.34 0.16", "Ga 65 (4 O) 2.62 0.05 0.17", "In 59 (6 O) 2.68 0.13 0.19", "O 98 (In4) 2.82 0.30 0.04", "In 12 (5 O) 2.83 0.12 0.30", "O 74 (In3Zn) 2.84 0.20 0.04", "In 51 (5 O) 2.86 0.10 0.15", "O 92 (Ga2Zn) 2.87 0.42 0.00", "O 163 (In3) 3.09 -0.24 0.06", "O 145 (In2Zn2) 3.10 -0.44 0.11", "O 107 (In4) 3.49 0.64 0.16", "O 157 (In4) 3.55 0.48 0.04", "O 169 (In2GaZn, was In2Ga) 3.60 0.55 0.44", "O 136 (In2Ga) 3.60 0.18 0.01", "O 83 (In2Ga) 3.69 0.07 0.43", "Ga 64 (4 O, was 5 O) 3.80 0.18 0.30", "O 97 (In4) 3.95 -0.25 0.01", "O 113 (In3Ga) 3.96 0.31 0.24"]}, "initial-state_shifts_in_r²SCAN_of_the_cell's_104_O_other_than_a_hydroxyl's": {"mean_change_from_the_perfect_film_of_the_13_within_4_Å_eV": 0.16, "greatest_eV": {"here": 1.05, "at_the_same_sites_in_the_perfect_film": 1.03}, "number_over_+0.8_eV": {"here": 2, "at_the_same_sites_in_the_perfect_film": 2}}, "rough_addition_to_the_shifts_beside_the_defect_if_it_were_alone,_with_no_background_or_free_carriers,_as_a_point_charge_in_the_film's_calculated_static_permittivity_eV": 0.17, "mean_seconds_for_one_hole_on_16_vCPUs,_with_the_last_two_starting_from_r²SCAN's_orbitals": {"the start in PBEsol": 342, "r²SCAN": 456, "LAK": 476, "HSE06": 2772}, "run_times": ["r²SCAN ground state, with core levels and field gradients, in VASP, 2 runs (177 to 178 atoms): 630 to 857 s each on 16 vCPUs (AMD EPYC, Intel Xeon).", "single points with a core hole in r²SCAN, then LAK, then HSE06, in VASP, 2 runs (178 atoms): 3,720 to 4,377 s each on 16 vCPUs (AMD EPYC, Intel Xeon).", "LAK ground state, with core levels and field gradients, in VASP (178 atoms): 1,003 s on 16 vCPUs (Intel Xeon).", "HSE06 ground state, with core levels and field gradients, in VASP (178 atoms): 3,167 s on 16 vCPUs (Intel Xeon)."]}